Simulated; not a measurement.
{"material": "Cu₇In₃ with Zn on 8 of 28 Cu sites and Pb on 4 of 12 In sites", "family": "alloyed compounds of solder joints and wire bonds", "design": {"compound": "Cu7In3", "pad_additive": "Zn", "pad_percent": 30, "solder_additive": "Pb", "solder_percent": 30}, "formula": "Cu5Zn2In2Pb", "started_from": "a measured structure of the plain compound (Koster et al., Acta Crystallographica B 36, 3094, 1980; Crystallography Open Database 2106156)", "space_group_of_that_start": "P-1", "method": "r²SCAN, at 0 K, with the cell and atoms relaxed and without spin–orbit coupling", "check_against_measurements": {"summary": "For plain compounds the change of volume passed its check against diffraction, where differences between two missed by 1.6 percentage points (root mean square, 106 crystals), or 2.1 for those of Fe and Co (19). So did an additive's effect on it in alloys without Fe or Co, missing by 0.8 in 10 series. The heat was compared with calorimetry on 52 crystals, and on 11 additions, whose effects it missed by 3.7 kJ for each mole of atoms, against a bar of 2.5, and the energy above rivals is unchecked.", "properties": {"change of volume": {"bar": "missed, with an error in an additive's effect of 1.01 percentage points in alloys with Fe or Co, the only ones that missed, against a bar of 1 and 1.7 for predicting no change", "least_change_taken_as_resolved": "2.2 percentage points"}, "heat of reaction": {"bar": "missed, with an error in a change of 11 kJ for each mole of atoms, against a bar of 8 and 27 for predicting no change", "least_change_taken_as_resolved": "11.1 kJ/mol of atoms"}}}, "warnings": "The compound is in the lowest of the ordered structures that were tried, which isn't always the one that is known, and it may form only when hot or under pressure. Most measured compounds of Cu, Ni, Fe and Co give out more heat than is calculated, so a positive heat needn't mean that one doesn't form. The rivals are the elements and a list of binary compounds, calculated in the same way, with no solid solutions or ternary compounds. Phonons aren't tested.", "volume_change_on_forming_from_the_solid_elements_percent": -6.01, "heat_of_formation_kJ_per_mole_of_atoms": 3.75, "energy_above_its_rivals_kJ_per_mole_of_atoms": 9.61, "rivals_lowest_mixture_by_shares_of_the_atoms": {"In": 0.039, "Pb": 0.1, "Cu5Zn8": 0.325, "Cu7In3": 0.536}, "largest_move_of_an_atom_on_relaxing_angstrom": 0.58, "largest_strain_of_the_cells_shape_percent": 8.0, "passes_the_test_of_stability": false, "test_of_stability": "On relaxing, no atom moves by over 0.6 Å and the cell's shape strains by at most 12%. The crystal also lies at most 5 kJ for each mole of atoms above its rivals, or, if the compound without additives already lies above its own rivals, at most 5 kJ more than that.", "volume_cubic_angstrom_per_atom": 15.956, "density_g_per_cm3": 9.213, "structure_before_relaxing": {"cell_angstrom": [[6.8885, 0.0, 0.0], [0.0359, 9.3493, 0.0], [1.286, 2.9789, 9.794]], "symbols": ["Cu", "Cu", "Cu", "Cu", "Zn", "Zn", "Cu", "Cu", "Cu", "Cu", "Cu", "Cu", "Cu", "Cu", "Zn", "Zn", "Cu", "Cu", "Zn", "Zn", "Cu", "Cu", "Cu", "Cu", "Zn", "Zn", "Cu", "Cu", "In", "In", "In", "In", "In", "In", "Pb", "Pb", "Pb", "Pb", "In", "In"], "fractional_positions": [[0.0, 0.0, 0.0], [0.0, 0.0, 0.5], [0.033, 0.981, 0.251], [0.967, 0.019, 0.749], [0.069, 0.765, 0.915], [0.931, 0.235, 0.085], [0.144, 0.24, 0.287], [0.856, 0.76, 0.713], [0.153, 0.572, 0.772], [0.847, 0.428, 0.228], [0.157, 0.541, 0.304], [0.843, 0.459, 0.696], [0.227, 0.45, 0.563], [0.773, 0.55, 0.437], [0.245, 0.857, 0.664], [0.755, 0.143, 0.336], [0.273, 0.15, 0.582], [0.727, 0.85, 0.418], [0.304, 0.145, 0.061], [0.696, 0.855, 0.939], [0.339, 0.002, 0.838], [0.661, 0.998, 0.162], [0.444, 0.706, 0.866], [0.556, 0.294, 0.134], [0.461, 0.694, 0.346], [0.539, 0.306, 0.654], [0.471, 0.413, 0.866], [0.529, 0.587, 0.134], [0.079, 0.72, 0.482], [0.921, 0.28, 0.518], [0.142, 0.265, 0.817], [0.858, 0.735, 0.183], [0.207, 0.472, 0.056], [0.793, 0.528, 0.944], [0.322, 0.836, 0.104], [0.678, 0.164, 0.896], [0.382, 0.006, 0.366], [0.618, 0.994, 0.634], [0.482, 0.364, 0.379], [0.518, 0.636, 0.621]]}, "structure_after_relaxing": {"cell_angstrom": [[7.141, -0.3624, -0.2033], [-0.4612, 9.1833, 0.1992], [0.8781, 3.0675, 9.7958]], "symbols": ["Cu", "Cu", "Cu", "Cu", "Zn", "Zn", "Cu", "Cu", "Cu", "Cu", "Cu", "Cu", "Cu", "Cu", "Zn", "Zn", "Cu", "Cu", "Zn", "Zn", "Cu", "Cu", "Cu", "Cu", "Zn", "Zn", "Cu", "Cu", "In", "In", "In", "In", "In", "In", "Pb", "Pb", "Pb", "Pb", "In", "In"], "fractional_positions": [[0.0, 0.0, 0.0], [0.0, 0.0, 0.5], [0.01631, 0.98589, 0.25489], [0.98369, 0.01411, 0.74511], [0.07839, 0.77315, 0.90438], [0.92161, 0.22685, 0.09562], [0.10829, 0.25354, 0.30645], [0.89171, 0.74646, 0.69355], [0.16979, 0.57543, 0.76552], [0.83021, 0.42457, 0.23448], [0.13464, 0.53638, 0.31796], [0.86536, 0.46362, 0.68204], [0.2644, 0.46154, 0.55154], [0.7356, 0.53846, 0.44846], [0.23378, 0.86943, 0.66043], [0.76622, 0.13057, 0.33957], [0.25468, 0.17249, 0.56932], [0.74532, 0.82751, 0.43068], [0.26524, 0.17442, 0.07454], [0.73476, 0.82558, 0.92546], [0.31741, 0.02226, 0.81953], [0.68259, 0.97774, 0.18047], [0.41658, 0.71897, 0.87034], [0.58342, 0.28103, 0.12966], [0.46032, 0.68804, 0.36373], [0.53968, 0.31196, 0.63627], [0.43011, 0.42531, 0.91076], [0.56989, 0.57469, 0.08924], [0.07901, 0.70987, 0.47677], [0.92099, 0.29013, 0.52323], [0.13572, 0.27126, 0.80478], [0.86428, 0.72874, 0.19522], [0.18956, 0.49259, 0.07585], [0.81044, 0.50741, 0.92415], [0.35096, 0.8378, 0.09631], [0.64904, 0.1622, 0.90369], [0.37016, 0.02058, 0.35936], [0.62984, 0.97942, 0.64064], [0.46097, 0.3787, 0.34543], [0.53903, 0.6213, 0.65457]]}, "additives_sites": "One ordered arrangement, the lowest that the learned potential PET-MAD found on relaxing candidates. It also gave the starting volume.", "run_times": ["search of arrangements with the learned potential PET-MAD (40 atoms): 859 s on 16 vCPUs (AMD EPYC).", "r²SCAN relaxation of the cell (40 atoms): 3,496 s on 16 vCPUs (Intel Xeon).", "r²SCAN relaxation of the cell (40 atoms): 1,918 s on 60 vCPUs (Intel Xeon).", "r²SCAN bands in the DFT code (40 atoms): 128 s on 60 vCPUs (Intel Xeon)."]}